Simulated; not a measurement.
{"formula": "Ba2InO3F", "space_group": "P4/nmm", "property": "point defect", "of": {"defect": "Sm on In's site"}, "method": {"name": "r²SCAN supercell at one k-point, searched from several starting structures in PBEsol, corrected for its size, and set against HSE06's band edges, with the 4f electrons of Sm held in the core, as many as Sm³⁺ has", "program": "VASP 6.6.1, with our DFT code for the band edges and the permittivity, and pydefect 0.10.1 for the correction", "known_error": "This sort of defect wasn't checked systematically, but donors' levels deeper than 0.1 eV were 0.4 eV from measured ones on average, and anion vacancies' 0.6 eV; any level at which the 4f shell of Sm gains or loses an electron is missing, and so is any charge that needs one, and localised holes were up to 0.8 eV too deep; formation energies were 0.5 eV off for Schottky and Frenkel pairs, nearly all in halides, and a like calculation of neutral oxygen vacancies was 0.8 eV off."}, "notes": ["Charges from +2 to −2 were calculated, in a supercell of 112 atoms whose images lie 11.8 Å apart. There, at one mean-value k-point, away from Γ, VASP relaxed 15 defect structures with PBEsol, and then, with r²SCAN, the best at each charge that the defect held. A relaxation stops, often at its first step in the second functional, once it is predicted to gain under 4 meV more in the first or 8 meV in the second, and that gain is counted. One that runs out of steps may have up to 50 meV left. The size correction (after Kumagai and Oba) uses a static permittivity of 15 to 23 by axis.", "The competing phases have Sm only as trivalent, so a real phase with another valence could raise the defect's least cost.", "The 4f electrons of Sm are held in the core, so any band edge, level or trapping that they would bring is left out.", "F₂ and O₂ are taken as no richer than at 1000 K and 1 bar, and all else is at 0 K.", "An electron that might trap itself beside it wasn't sought. Only the nearest neighbours are listed, so longer bonds may be left out. HSE06 often makes so wide a gap too narrow, by a few tenths of an eV or, in the widest, by over 2 eV, so levels may lie further from one edge or both than is given, and one just inside the true gap may be missed. The edges' error also passes into the formation energies of charged states, and of those with a shallow or localised carrier.", "The remaining notes are on the crystal's structure and ground state.", "The gap in r²SCAN is typically 20 to 30% too narrow, by our tests."], "structure": {"origin_choice": 2, "cell": {"a": 4.178, "c": 13.923}, "sites": [["Ba", "2c", 0.25, 0.25, 0.1021], ["Ba", "2c", 0.25, 0.25, 0.3801], ["In", "2c", 0.25, 0.25, 0.7663], ["O", "2c", 0.25, 0.25, 0.9179], ["O", "4f", 0.75, 0.25, 0.2591], ["F", "2c", 0.25, 0.25, 0.5743]], "relaxed_in": "r²SCAN", "starting_structure": "a calculated one from the Materials Project"}, "values": {"host_band_gap_eV": 3.62, "stable_charges": [1, 0], "transition_levels": [{"charges": "+1/0", "above_valence_band_eV": 0.2, "below_conduction_band_eV": 3.42, "kind": "hole localised at the defect"}], "formation_energy_with_fermi_level_at_valence_band_top_eV": {"+1": 0.09, "0": 0.3}, "formation_energy_with_fermi_level_in_mid_gap_eV": 0.3, "growth_for_these_energies": {"favours_the_defect": "most", "chemical_potentials_from_elements_at_0_K_eV": {"Sm": -7.77, "In": -3.48}, "in_equilibrium_with": ["solid BaF₂ from the Materials Project", "solid BaO from the Materials Project", "solid BaSm₂O₄ from the Materials Project"]}, "unpaired_electrons_outside_4f_shells": {"+1": 1, "0": 0}, "capture_of_a_carrier": {"charge_before": 1, "captures": "electron", "zero_phonon_line_eV": 3.42, "relaxation_energy_eV": 0.95, "mean_phonon_energy_meV": 43, "huang_rhys_factor": 21.8, "classical_barrier_to_nonradiative_capture_eV": 1.61, "emission_peak_if_radiative_eV": 2.47, "emission_width_at_300_K_eV": 0.58}}, "ground_state": {"method": "r²SCAN", "program": "our DFT code", "energy_above_hull_meV_per_atom": 0, "magnetic_order": "none"}, "notes_on_the_results": {"notes": ["Aligned by the mean electrostatic potential, HSE06's valence-band top lies 0.61 eV below r²SCAN's, and its conduction-band bottom 0.21 eV above r²SCAN's, whose gap is 2.80 eV with the supercell's settings. Unless it is said below, a deep level stays put while those edges move, so its depth changes by that edge's shift.", "At the level (+1/0) the hole is localised on a single O (one with 4 Ba and 2 In neighbours). Its energy is taken from the orbital that it empties, in the distorted cell with that orbital filled, since r²SCAN would spread it out, and moves with the valence-band top from r²SCAN to HSE06.", "At a charge of 0, it has 5 O at 2.20 to 2.23 Å and 1 F at 2.62 Å, where In had 5 O at 2.12 Å and 1 F at 2.67 Å. At a charge of +1 the defect has the localised hole. 49% of its orbital is on one O, with 32% in all on two more O nearby. The first O's 2 bonds to In, of 2.12 Å, lengthen by 0.06 Å, and its 4 bonds to Ba, of 2.69 to 3.01 Å, lengthen by between 0.03 and 0.11 Å. Farther out, one O at 2.90 Å moves most, by 0.22 Å.", "At a charge of +1 the defect can capture an electron from the conduction-band bottom, which frees 3.42 eV. The atoms then move, by 3.2 amu^½ Å in mass-weighted distance, and give 0.95 eV to phonons, so the emission peaks at 2.47 eV. Of that relaxation, 0.36 eV is the correction for the cell's size, mostly for the ions' polarisation beyond it. The motion and its forces are only those within the cell. By the forces that set off that motion, the phonons' mean energy is 43 meV, and so the Huang–Rhys factor is 22. That makes the band 0.48 eV wide at half its height in the cold, and 0.58 eV at 300 K. The two states' parabolas cross 1.6 eV up, which is the classical barrier to capture without light. Any error in HSE06's gap passes into these energies. Stiff modes rule the phonons' mean energy, so the Huang–Rhys factor is a lower bound. This isn't the light of a transition within Sm's own d or f shells, which wasn't calculated. In our tests in GaN, this method's emission peaks were 0.15 to 0.9 eV too low."]}, "run_times": {"this_property": ["Our DFT code, r²SCAN single point (14 atoms, 36 k-points): 6 s on 4 vCPUs (AMD EPYC).", "Our DFT code, HSE06 single point with band energies (14 atoms, 36 k-points, bands at 1 k-point): 43 s on 16 vCPUs (AMD EPYC).", "Our DFT code, r²SCAN single point with band energies (14 atoms, 147 k-points, bands at 4 k-points): 11 s on 4 vCPUs (AMD EPYC).", "Our DFT code, r²SCAN DFPT Γ-point phonons, permittivity and Born charges with their ground state (14 atoms, 36 k-points, further k-points of its own for the field's response): 23 s on 16 vCPUs (AMD EPYC).", "pydefect, finite-size charge corrections, 18 runs: 2 to 6 s each on 4 vCPUs (AMD EPYC), summing to 57 s.", "Its runs, timed or not, include those on the perfect crystal, and any on an element, but not those behind its hull of competing phases."]}}